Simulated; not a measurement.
{"formula": "Li2NiO2", "space_group": "P-3m1", "property": "effective masses", "method": {"name": "r²SCAN+U without spin–orbit coupling or phonons, as the bare bands' conductivity masses, averaged over each edge's carriers at 300 K", "program": "The DFT code and BoltzTraP2 26.3.1"}, "notes": ["A carrier's mass is the harmonic mean over directions.", "The distance to the next band is the least at one k-point, among the states within 0.1 eV of the edge.", "The moments are held in their order, which a real crystal may have lost at 300 K. Another order, even of nearly the same energy, can halve or double a heavy mass.", "Values are capped at 50 mₑ. A heavier mass is only rough, and the interpolation's noise can make it far too light.", "These masses can depend strongly on the U, and with the same U two codes differed by a quarter in one of our tests. Real carriers in such a crystal may hop as small polarons, which are left out.", "The remaining notes are on the crystal's structure and ground state.", "In our tests on oxides of divalent Mn or Ni, the gap in r²SCAN with a U was mostly too narrow, by up to 1.8 eV.", "r²SCAN+U can choose the wrong magnetic order, or give one to a crystal that really has none."], "caution": "Some of these results are doubtful; see the notes after them.", "structure": {"cell": {"a": 3.089, "c": 5.026}, "sites": [["Li", "2d", "1/3", "2/3", 0.3582], ["Ni", "1a", 0, 0, 0], ["O", "2d", "1/3", "2/3", 0.7652]], "relaxed_in": "r²SCAN+U (U = 2.4 eV on Ni)", "starting_structure": "a calculated one from the Materials Project"}, "values": {"electron_mass_mₑ": 8.5, "electron_masses_by_direction_mₑ": {"in the ab plane": 6.3, "along c": 29}, "electron_density_of_states_mass_mₑ": 18, "effective_density_of_conduction_states_at_300_K_per_cm3": 1.9e+21, "distance_to_the_next_conduction_band_of_its_spin_eV": 0.07, "hole_mass_mₑ": 2.7, "hole_masses_by_direction_mₑ": {"in the ab plane": 1.8, "along c": "over 50"}, "hole_density_of_states_mass_mₑ": 5.5, "effective_density_of_valence_states_at_300_K_per_cm3": 3.2e+20, "distance_to_the_next_valence_band_of_its_spin_eV": 0.0}, "ground_state": {"method": "r²SCAN+U", "program": "dft", "energy_above_hull_meV_per_atom": 0, "magnetic_order": "antiferromagnetic"}, "notes_on_the_results": {"notes": ["Holes: 1.84 mₑ in the ab plane and 240 along c, with a harmonic mean of 2.74. Their density-of-states mass, with all bands and valleys, is 5.50 mₑ. Two bands of one spin meet at the edge, to within 5 meV.", "The magnetic cell is twice as large as the crystal's primitive cell. That folds the bands, so the next band can be the same one, brought from another wavevector."], "on_the_method": {"known_error": "We have no test on magnets or on bands as narrow as its electrons', whose masses depend strongly on the functional and the U, and whose real carriers often hop as small polarons."}}, "run_times": {"this_property": ["r²SCAN+U single point with band energies, 5 runs (10 atoms, 588 k-points, spin-polarised): from 7 s (bands at 69 k-points) to 13 s (bands at 320 k-points) on 16 vCPUs (AMD EPYC), summing to 47 s.", "r²SCAN+U single point with band energies (10 atoms, 588 k-points, bands at 1 k-point, spin-polarised): 11 s on 4 vCPUs (AMD EPYC).", "BoltzTraP2, band interpolation and Boltzmann transport (10 atoms, 8 bands, 285 irreducible k-points): 12 s on 4 vCPUs (Intel Xeon).", "Together these used 14 vCPU-minutes."]}}